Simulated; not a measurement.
{"step": "H2* + Cl* → HCl* + H*", "covered_by": "Cl*, 10 in the cell, or 6.3 a nm²", "face": "PtSi(011)", "about": "Part of a network of reactions for the thermal atomic layer deposition of PtSi on itself. The slab was cut from the crystal at rev-vdW-DF2's lattice (a = 5.657, b = 3.626, c = 5.967 Å), and is 8.2 Å thick, with its lowest 50% of atoms held and Si outermost. In rev-vdW-DF2 it had the lowest surface energy of 37 endings of 9 low-index faces that aren't polar, each in its smallest cell, at chemical potentials midway between those of the film's equilibria with its two neighbouring solids. In rev-vdW-DF2's tests of this slab with Cl, CO and an adatom, a finer k-mesh than the energies' moved an energy of adsorption by up to 0.02 eV (1.4%), and more held layers by 0.11 eV (9.7%), where the percentages are of those energies' mean size.", "method": "Plane-wave PAW DFT in our DFT code. rev-vdW-DF2 made the structures and vibrations, from starts that learned potentials proposed, and r²SCAN+rVV10, optB88-vdW and RPBE are single points on those structures. optB88-vdW is close kin to rev-vdW-DF2, so their agreement shows little. RPBE has no dispersion, so it binds large fragments too weakly, to the slab and to each other. A star marks what is adsorbed. Energies are electronic, with no zero-point energy unless they say so. PET-MAD ran with D3 dispersion. The slab is Pt48Si48, with its lowest 48 atoms held, in a cell of 1.58 nm² by 25 Å, with a dipole correction. Its k-mesh is 2×2 shifted for structures and 2×2 shifted for energies, which are extrapolated from a Gaussian smearing of 0.2 eV. Each energy had a search for lower electronic states. rev-vdW-DF2's also tested for a magnet, and the other methods have spin only where it found one. In a bond or a structure the slab's atoms are marked (s) and the layer's (l), and z is from the slab's highest atom under the layer alone. Atoms count as bonded within 1.22 times the sum of their covalent radii plus 0.1 Å, and hollows of different stacking aren't told apart. Wavenumbers are with the slab held still, so by the reduced mass the stretch of a bond to one of its atoms is too low, by up to about half where that atom is much the lighter. The layer is held still too, so the stretch of a heavy atom's bond to one of its light atoms can be several times too low. The layer's copies are spectators, and whatever the equation names is added to them. Every structure has that same count, which stay whole on the slab but are arranged anew, and its energy is taken against the layer alone, as its own search arranged it, which needn't be the lowest way. What is added can squeeze the spectators into the rest of a small cell, which can cost more than on a wide face at this coverage. Only a metal atom that is added, bare or in a complex, may bond to spectators, and not if one of its ligands is their like. Any other bond to one counts as another species, and so as another step. Whether such a layer would form, or last at a process's temperature, isn't tested here. Each reactant and product is at its lowest found, in a cell of its own with the whole layer. But H2* was sought by landing the free molecule, so a lower form may lie behind a barrier. A path may pass through such a form, and the values still count from the given one.", "the_layer_alone_in_rev-vdW-DF2": {"copies_by_their_bonds": {"Cl to 1 Si": 8, "Cl to 1 Pt and 1 Si": 2}}, "search": "The learned potential PET-MAD began 18 scans and 40 guesses with the bonds half made, tried tops in 64 further arrangements of the spectators, and refined the lowest. DFT tried 3 of its lowest paths, and a lower one may exist. Moves between sites, of the spectators too, are taken to be faster than the step.", "known_errors": ["Against 15 barriers of small molecules on Ru, Rh, Ir and NiAl, derived from measurements (three are those of functionals that match molecular beams, one of them RPBE), the mean absolute error was 0.41 eV (46% of the mean size) in rev-vdW-DF2, 0.50 (55%) in r²SCAN+rVV10, 0.35 (39%) in optB88-vdW and 0.16 (18%) in RPBE. On average rev-vdW-DF2 put the 7 from the gas 0.56 eV (77%) too low, the 5 splittings on the surface 0.29 eV (31%) too low and the 3 recombinations 0.28 eV (22%) too high. In rev-vdW-DF2, 29 differences between them of over 0.2 eV (0.87 on average) were 58% off, and 86% had the right sign. So rev-vdW-DF2 missed our pass mark (0.2 eV and 25%, with differences under 50% off and 85% right in sign). RPBE met it. Trends between faces are barely tested. No measured case had a halogen, a precursor or a large ligand, or was on Mo or a silicide.", "That check is of clean faces. Among spectators only two values were checked, water's binding among O on Ru and CO's barrier to burning among O on Rh (with 0.44 of a layer, against the measured 0.5), and the mean absolute error was 0.18 eV (20% of the mean size) in rev-vdW-DF2, 0.33 (37%) in r²SCAN+rVV10, 0.18 (21%) in optB88-vdW and 0.27 (30%) in RPBE. These are too few for a pass.", "A lower arrangement may exist. A fragment that is no step's reactant has seldom had such a start.", "Of 161 random states and tops on covered faces, a search twice as long from another seed found one lower by over 0.1 eV for 29 (18%), by 1.12 eV at most, and only a higher one for 25. It found one for 1 of the 2 that had none.", "In 14 random cases with no spin in the narrower cells, VASP's r²SCAN+rVV10 gave the saddles' heights over their two ends within 0.008 eV of this program's on average (1.0% of their mean size), and 0.04 eV at worst."], "outcome": "The top is a saddle that was converged on DFT's forces, with a negative curvature along its mode. DFT relaxations from its two sides gave the structures before and after it. Those could stop at 0.05 eV/Å, so either may be a shelf and no true minimum.", "top_above_the_reactants_eV": {"covered": {"rev-vdW-DF2": 0.77, "r²SCAN+rVV10": 0.69, "optB88-vdW": 0.9, "RPBE": 1.1, "range": "0.41 eV, 47% of their mean size (0.21 eV without RPBE)"}, "clean": {"rev-vdW-DF2": 1.12, "r²SCAN+rVV10": 1.09, "optB88-vdW": 1.23, "RPBE": 1.23}}, "top_above_the_products_eV": {"covered": {"rev-vdW-DF2": 0.74, "r²SCAN+rVV10": 0.77, "optB88-vdW": 0.76, "RPBE": 1.4, "range": "0.66 eV, 72% of their mean size (0.03 eV without RPBE)"}, "clean": {"rev-vdW-DF2": 0.42, "r²SCAN+rVV10": 0.39, "optB88-vdW": 0.49, "RPBE": 0.49}}, "reaction_energy_eV": {"covered": {"rev-vdW-DF2": 0.03, "r²SCAN+rVV10": -0.08, "optB88-vdW": 0.14, "RPBE": -0.3, "range": "0.44 eV, 320% of their mean size (0.22 eV without RPBE)", "signs": "differ"}, "clean": {"rev-vdW-DF2": 0.71, "r²SCAN+rVV10": 0.7, "optB88-vdW": 0.74, "RPBE": 0.74}}, "rise_of_the_top_from_the_clean_face_eV": {"rev-vdW-DF2": 1.01, "r²SCAN+rVV10": 1.2, "optB88-vdW": 0.96, "RPBE": 1.58, "range": "0.62 eV, 52% of their mean size (0.24 eV without RPBE)", "signs": "agree"}, "rates": {"about": "By transition-state theory, at kT/h over the highest in free energy of the top and the two sides, with no tunnelling, diffusion or count of equivalent paths. Where two fragments meet, a constant is per site, and is to be multiplied by both coverages. The adsorbate's atoms vibrate harmonically on a rigid slab, with imaginary modes and those under 50 cm⁻¹ raised to that, which understates the entropy of what is loosely bound. They leave out the layer's own vibrations and the entropy of its arrangements.", "°C": [200, 300, 400], "forward": {"rev-vdW-DF2_zero_point_change_to_the_top_eV": 0.0, "rev-vdW-DF2_prefactor_over_the_top_at_300_°C_per_s": "5.0e+09", "log10_rate_constant_per_s": {"rev-vdW-DF2": [1.7, 3.0, 3.8], "r²SCAN+rVV10": [2.5, 3.6, 4.3], "optB88-vdW": [0.2, 1.7, 2.8], "RPBE": [-1.8, 0.0, 1.3], "range": [4.3, 3.6, 3.0], "range_without_RPBE": [2.3, 1.9, 1.5]}}, "backward": {"rev-vdW-DF2_zero_point_change_to_the_top_eV": -0.07, "rev-vdW-DF2_prefactor_over_the_top_at_300_°C_per_s": "1.6e+11", "log10_rate_constant_per_s": {"rev-vdW-DF2": [4.1, 5.3, 6.2], "r²SCAN+rVV10": [3.8, 5.0, 5.9], "optB88-vdW": [3.9, 5.2, 6.0], "RPBE": [-2.9, -0.5, 1.2], "range": [7.0, 5.8, 5.0], "range_without_RPBE": [0.3, 0.3, 0.3]}}}, "in_rev-vdW-DF2": {"apart": {"H2*": "it lies clear of the slab", "Cl*": "Cl to 1 Si", "HCl*": "it lies clear of the slab", "H*": "H to 1 Pt"}, "along_the_path": {"before": {"eV_against_the_top_on_the_structures_mesh": -0.56, "parting_H1–H2_Å": 0.75, "forming_H1–Cl3_Å": 3.63, "bonded": "Cl to 1 Pt"}, "top": {"eV_against_the_top_on_the_structures_mesh": 0.0, "parting_H1–H2_Å": 1.02, "forming_H1–Cl3_Å": 1.67, "bonded": "H to 1 Pt; Cl to 1 Pt"}, "after": {"eV_against_the_top_on_the_structures_mesh": -0.61, "parting_H1–H2_Å": 3.27, "forming_H1–Cl3_Å": 1.3, "bonded": "H to 1 Pt"}}, "at_the_top": {"bonds_to_the_slab_Å": {"H2–Pt(s)": [1.77], "Cl3–Pt(s)": [2.66]}, "own_bonds_Å": {"H1–Cl3": 1.67}, "bader_charge_e": -0.29, "bader_charges_e": {"H1": 0.27, "H2": -0.15, "Cl3": -0.4}, "work_function_eV": {"the_layer_alone": 5.53, "with_it": 5.52}, "wavenumbers_cm-1": "830i 92 141 185 547 761 887 1163 1503", "to_the_nearest_spectators_Å": ["H2–Cl(l) 3.23", "Cl3–Cl(l) 3.30", "Cl3–Cl(l) 3.40"], "structure_Å": "H1 0.00 0.00 0.65; H2 -0.86 -0.51 0.51; Cl3 1.39 0.79 1.12; Pt(s) -1.57 -0.18 -1.08; Pt(s) 2.61 1.16 -1.22; Cl(l) 0.64 -3.18 1.56; Cl(l) -1.48 2.29 1.75; Cl(l) 3.97 -1.38 1.53"}}, "doubts": ["Some of these results are doubtful; see the notes after them."], "notes_on_the_results": {"doubts": ["In rev-vdW-DF2 1 of 5 starts of H2* on the clean face didn't stay as they were. The lowest of those left the surface or changed its bonds, 0.01 eV above the given state.", "H*, with the layer, moves an atom of the slab by about 0.88 Å, so it doesn't simply lie on the face as that was cut."]}, "run_times": ["a search for a fragment's layers with the learned potential PET-MAD (120 atoms): 2,849 s on 16 vCPUs (AMD EPYC).", "anneals by molecular dynamics, and relaxations with a learned potential, and not DFT (106 atoms): 111 s on one shared H100.", "relaxations with a learned potential, and not DFT (106 atoms): 1 s on one shared H100.", "rev-vdW-DF2 relaxation of a slab in our DFT code, 5 runs (106 atoms): 118 to 160 s each on 16 vCPUs (AMD EPYC).", "rev-vdW-DF2 single point on a slab in our DFT code, with a search for lower electronic states, 3 runs (106 to 109 atoms): 44 to 606 s each on 16 vCPUs (AMD EPYC, Intel Xeon).", "a search for a fragment's poses with the learned potential PET-MAD (98 atoms): 103 s on 16 vCPUs (AMD EPYC).", "a search for a step's saddles with the learned potential PET-MAD, 2 runs (99 to 109 atoms): 1,367 to 2,400 s each on 16 vCPUs (Intel Xeon).", "a search for a fragment's poses among spectators with the learned potential PET-MAD (108 atoms): 547 s on 16 vCPUs (Intel Xeon).", "rev-vdW-DF2 search for a saddle and its ends in our DFT code, with the learned potential PET-MAD choosing the steps (109 atoms): 3,440 s on 16 vCPUs (Intel Xeon).", "r²SCAN+rVV10 single point on a slab in our DFT code, with a search for lower electronic states, 2 runs (106 to 109 atoms): 267 to 457 s each on 16 vCPUs (AMD EPYC, Intel Xeon).", "optB88-vdW single point on a slab in our DFT code, with a search for lower electronic states, 2 runs (106 to 109 atoms): 68 to 69 s each on 16 vCPUs (AMD EPYC, Intel Xeon).", "RPBE single point on a slab in our DFT code, with a search for lower electronic states, 2 runs (106 to 109 atoms): 41 to 89 s each on 16 vCPUs (AMD EPYC, Intel Xeon).", "rev-vdW-DF2 force constants of an adsorbate by finite differences in our DFT code (109 atoms): 526 s on 16 vCPUs (Intel Xeon)."]}